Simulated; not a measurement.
{"formula": "In6SnBi2", "space_group": "Amm2", "property": "Bader charges", "method": {"name": "r²SCAN+rVV10, with Bader's analysis of the density", "program": "our DFT code", "known_error": "In our tests on over 100 crystals, our DFT code's and VASP's mean charges of an element differed by 0.01 e in the median, and by about 0.3 e at most, in perchlorates, where our DFT code's match a calculation with all the electrons."}, "notes": ["A Bader charge is not an oxidation state: in a salt it's usually smaller, and in an alloy it also counts how the atoms share the space.", "Our own script averages the atoms' charges, and gives any maximum of the density on a bond between two like atoms of a non-metal or metalloid to those atoms.", "Electrons between the atoms, as in an electride, count as an atom's unless the density has a maximum there.", "The values leave out spin–orbit coupling."], "structure": {"cell": {"a": 4.437, "b": 15.881, "c": 7.398}, "sites": [["In", "2a", 0, 0, 0], ["In", "2b", 0.5, 0, 0.3075], ["In", "4d", 0, 0.206, 0.4079], ["In", "4e", 0.5, 0.131, 0.6841], ["Sn", "2a", 0, 0, 0.5868], ["Bi", "4e", 0.5, 0.1661, 0.0925]], "relaxed_in": "r²SCAN+rVV10", "starting_structure": "a calculated one from the Alexandria database"}, "values": {"mean_charges_e": {"In": 0.18, "Sn": -0.31, "Bi": -0.38}, "mean_basin_volumes_Å3": {"In": 27.2, "Sn": 29.4, "Bi": 34.1}}, "ground_state": {"method": "r²SCAN+rVV10", "program": "our DFT code", "energy_above_hull_meV_per_atom": 65, "magnetic_order": "none"}, "run_times": {"this_property": ["Our DFT code, r²SCAN+rVV10 single point with Bader charges (9 atoms, 324 k-points): 19 s on 16 vCPUs (Intel Xeon)."]}}